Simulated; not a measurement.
{"formula": "RbMgScO3", "space_group": "Cmcm", "property": "Bader charges", "method": {"name": "r²SCAN, with Bader's analysis of the density", "program": "our DFT code", "known_error": "In our tests on over 100 crystals, our DFT code's and VASP's mean charges of an element differed by 0.01 e in the median, and by about 0.3 e at most, in perchlorates, where our DFT code's match a calculation with all the electrons."}, "notes": ["Sites are numbered by element in the order of the structure's list, and are given only where an element's atoms differ by 0.05 e or more.", "A Bader charge is not an oxidation state: in a salt it's usually smaller, and in an alloy it also counts how the atoms share the space.", "Our own script averages the atoms' charges, and gives any maximum of the density on a bond between two like atoms of a non-metal or metalloid to those atoms.", "The remaining notes are on the crystal's structure and ground state.", "The gap in r²SCAN is typically 20 to 30% too narrow, by our tests."], "values": {"mean_charges_e": {"Rb": 0.79, "Mg": 1.75, "Sc": 2.0, "O": -1.51}, "charges_of_unlike_sites_e": {"O1": -1.47, "O2": -1.54}, "mean_basin_volumes_Å3": {"Rb": 22.0, "Mg": 5.0, "Sc": 9.0, "O": 16.1}}, "structure": {"cell": {"a": 5.64, "b": 10.573, "c": 5.658}, "sites": [["Rb", "4c", 0, 0.2458, 0.25], ["Mg", "4c", 0, 0.9354, 0.25], ["Sc", "4c", 0, 0.5659, 0.25], ["O", "4c", 0, 0.748, 0.25], ["O", "8e", 0.2507, 0, 0]], "relaxed_in": "r²SCAN", "starting_structure": "a calculated one from the Alexandria database"}, "ground_state": {"method": "r²SCAN", "program": "our DFT code", "energy_above_hull_meV_per_atom": 33, "magnetic_order": "none"}, "run_times": {"this_property": ["Our DFT code, r²SCAN single point with Bader charges (12 atoms, 240 k-points): 9 s on 4 vCPUs (AMD EPYC)."]}}